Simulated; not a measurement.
{"property": "core-level binding energies and their shifts (XPS)", "surface": "bare rutile TiO₂(110)", "species": "What this step leaves on the surface.", "step": "Dissociative adsorption, on bare rutile TiO₂(110): H₂S dissociates at a bond to H", "equation": "H₂S → SH* + H*", "notation": "A star marks what is bound to the surface.", "molecules": ["H₂S, hydrogen sulfide"], "structure_from": "r²SCAN+rVV10 in our DFT code relaxed it, after a search with a learned potential. In that functional the step's energy is -1.01 eV, where a negative one is downhill. That doesn't show that the step occurs, and the product may have lower forms.", "series": ["Core levels after a step on several surfaces: H₂S dissociates at a bond to H, changing the surface", "Core levels after a step on bare rutile TiO₂(110): HY dissociates at a bond to H, changing the molecule HY"], "slab": "The slab was cut from the bulk crystal, with 3 trilayers, of which the lowest is held. Its back has split water, which stands in for the crystal below. Here its cell has 78 O, 36 Ti, 14 H and S in all, on 1.15 nm², which makes 0.87 of the added species per nm². Binding on this face swings with the number of layers. On the bare slab, split water is bound about 0.1 eV (8%) more strongly than the mean for six and seven layers, and NH₃ within 2% of it. The slab's highest filled level lies in its lower half, about 0.3 eV inside the upper half's gap.", "definition": "A binding energy is the energy that takes one electron out of that atom's core shell, with the other electrons relaxed and the nuclei held, as in the main line of an X-ray photoelectron spectrum (XPS). It counts from the clean face's vacuum level, with the substrate's own lines held where they are on the clean face, as spectra are aligned in practice. A measured spectrum counts from the sample's Fermi level, and so lies several eV lower, so it's the distances between the lines here, the substrate's included, that compare with one. A shift is this line less the other, so that a positive one is a higher binding energy. Its initial-state part is the change in the depth of the shell's Kohn–Sham level without a hole, and its final-state part is the rest, which is negative where the hole is better screened. Satellites, multiplets and vibrations are left out.", "method": "Plane-wave PAW DFT in VASP 6.6.1, in r²SCAN, HSE06 and PBEsol, all on that one structure, with a cutoff of 450 eV, real-space projectors, Gaussian smearing of 0.05 eV, a shifted 2×2 mesh, and the Coulomb kernel cut off across the vacuum. The PAW files are O, Ti_sv, H and S_GW. Each energy is the difference of two self-consistent total energies, with and without the hole (ΔSCF). The hole is spherical and has no spin, and the rest of the core is frozen. The runs have no spin. The electron leaves the slab. Our own classical correction turns the thin slab, with a hole in every cell, into a thick solid with one hole. It treats the hole as a charge in a layered dielectric (after Komsa and Pasquarello, Phys. Rev. Lett. 110, 095505, 2013), whose permittivity is the slab's own answer to a field in r²SCAN. With a hole the bands' fillings are held, with few or no empty bands, so VASP's warnings of too few bands and of their order are expected. The energy is minimised until a step gains under 3 meV, or for at most 16 steps (twice, if those still gain over 30), in PBEsol from the ground state's orbitals, and then in each other functional from the last one's. That aims at the state which grows out of the ground state, though where the hole pulls an empty level down, electrons can drift into it. HSE06 took one point of that mesh, plus r²SCAN's change from there to the whole mesh. Charges are Bader's, from critic2, and count the hole's own. They're only a rough guide to a shift, since a hole makes its atom's basin swell, and the border between two atoms of one element moves easily. So a species' gain of Bader electrons overstates what the hole draws from the slab, most of all where its atom is bonded to the surface. A bond here is a distance within about 0.4 Å of the sum of two covalent radii.", "scale": "The calculation gives only differences, so each functional is made to match one measured line of each element, which no shift depends on: S 2p3/2 at 170.2 eV in H2S gas (as given by Jolly, 1980); Ti 2p3/2 at 453.8 eV from the Fermi level in titanium (as given by the X-Ray Data Booklet), with HSE06 made to match r²SCAN on TiCl4 gas instead; O 1s at 539.9 eV in H2O gas (as given by Ozaki et al., 2016). ", "known_errors": "Our lab check was on OH, water and small molecules on oxides, half of them on TiO₂. r²SCAN missed 14 measured shifts between two lines of one element in one sample by 0.30 eV on average, or 11% of their mean size (HSE06 by 0.31 eV and PBEsol by 0.29 eV), and by 1.1 at most, and had the right sign in 14 of the 14 of 0.2 eV or more. It missed 4 distances between lines of unlike elements by 0.34 eV on average, or 0.16% (HSE06 by 0.26 eV and PBEsol by 0.53 eV), and by 0.5 at most. That met our own marks. It had no case like this one, with such a species on this sort of substrate, so these values' errors may be larger. A transition metal's own line in a compound is less sure: r²SCAN missed 6 measured shifts of Ti, Cr, Fe and Co between gases by 0.45 eV on average, or 18% (HSE06 by 0.30 eV). The scale of Ti is set in a metallic crystal, and carries over to other materials less well. On such scales r²SCAN's binding energies of gases were off from measurements by -0.1 to +0.1 eV for Sn, -1.2 to -0.3 eV for Ti, -1.1 to -0.3 eV for Cr, +0.3 to +0.4 eV for Fe and +0.2 to +0.9 eV for Co (at most 0.3%), and no other element was tested. A distance between such a line and another element's has that error too, and shifts between like compounds should be surer. On the molecules by which we chose the PAW files, r²SCAN's shifts differed on average from those of all-electron PySCF, whose whole core relaxes, by 0.29 eV for S (6%; 6 molecules; 0.05 eV in the final-state part alone), 0.09 eV for Ti (3%; 3 molecules; 0.10 eV in the final-state part alone) and 0.03 eV for O (2%; 8 molecules; 0.05 eV in the final-state part alone). In tests on a few insulators and semiconductors, a line moved by 0.03 eV on average and 0.16 at most with the holes twice as far apart, at the same coverage (21 holes, in PBEsol); by 0.03 eV on average and 0.10 at most with a thicker slab (9 holes, in PBEsol); by 0.01 eV on average and 0.08 at most with a finer k-mesh (15 holes, in PBEsol); by 0.03 eV on average and 0.13 at most with a cutoff of 600 eV and exact projectors (9 holes, in r²SCAN). Between our thin slabs of one compound, the distance of the substrate's own lines from each other varies by up to about 0.4 eV (0.7 in SrTiO₃). No shift of a surface species from a free molecule was checked against measurements, and such a one also has the error of the face's vacuum level. The lines are for this coverage, and include the field of the species in the other cells. In three PBEsol tests outside metals, a quarter of the coverage moved a line by 0.14 to 0.37 eV, or 14 to 27% of the species' change to the vacuum level. A line also depends on its structure: bonds 0.02 Å shorter moved one molecule's Hf 4f by 0.22 eV.", "substrate": {"about": "Its own lines are of a hole on one atom near the clean slab's middle, which is only 4 Å under its outermost atoms, moved by their initial-state shifts to the mean of that element's atoms there.", "binding_energy_eV": {"Ti 2p3/2": {"r²SCAN": 463.75, "HSE06": 464.07, "PBEsol": 463.3}, "O 1s": {"r²SCAN": 536.06, "HSE06": 536.14, "PBEsol": 536.12}}, "standard_deviation_of_those_atoms'_levels_in_r²SCAN_eV": {"Ti": 0.2, "O": 0.26}, "electronic_permittivity_in_the_slab's_middle_in_r²SCAN": 6.2, "change_of_the_vacuum_level_from_the_clean_face's_in_r²SCAN_eV": -0.12}, "lines": [{"line": "S 2p3/2", "atom": "S1", "which_is": "S in SH, bonded to H, and to Ti of the surface", "atoms_like_it_with_itself": 1, "bond_lengths_ang": {"H": [1.34], "surface Ti": [2.36]}, "hydrogen_bonds": ["accepted from O, 2.33 Å from the H"], "height_over_the_clean_face's_outermost_heavy_atom_ang": 1.3, "binding_energy_eV": {"r²SCAN": 167.43, "HSE06": 167.51, "PBEsol": 167.46}, "shifts": [{"from": "free H2S's S bonded to 2 H", "eV": {"r²SCAN": -2.77, "HSE06": -2.69, "PBEsol": -2.74}, "initial-state_part_in_r²SCAN_eV": 0.12, "final-state_part_in_r²SCAN_eV": -2.89}], "in_r²SCAN": {"bader_charge_without_and_with_the_hole_e": [-0.4, -0.27], "species'_gain_of_bader_electrons_with_the_hole": 0.42, "correction_for_the_hole's_images_already_included_eV": 2.79}}, {"line": "Ti 2p3/2", "atom": "Ti2", "which_is": "surface Ti bonded to 5 O, and to S of the species", "atoms_like_it_with_itself": 1, "bond_lengths_ang": {"O": [1.94, 1.95, 1.96, 1.97, 2.2], "species S": [2.36]}, "height_over_the_clean_face's_outermost_heavy_atom_ang": -1.0, "binding_energy_eV": {"r²SCAN": 463.64, "HSE06": 463.85, "PBEsol": 463.23}, "shifts": [{"from": "the substrate's own line", "eV": {"r²SCAN": -0.1, "HSE06": -0.22, "PBEsol": -0.07}, "initial-state_part_in_r²SCAN_eV": -0.04, "final-state_part_in_r²SCAN_eV": -0.06}], "in_r²SCAN": {"bader_charge_without_and_with_the_hole_e": [2.23, 1.99], "correction_for_the_hole's_images_already_included_eV": 2.61}}, {"line": "O 1s", "atom": "O3", "which_is": "surface O bonded to H and 2 Ti", "atoms_like_it_with_itself": 1, "bond_lengths_ang": {"H": [0.98], "Ti": [2.0, 2.0]}, "hydrogen_bonds": ["donated to S, 2.33 Å from the H"], "height_over_the_clean_face's_outermost_heavy_atom_ang": 0.0, "binding_energy_eV": {"r²SCAN": 536.9, "HSE06": 536.98, "PBEsol": 536.87}, "shifts": [{"from": "the substrate's own line", "eV": {"r²SCAN": 0.84, "HSE06": 0.83, "PBEsol": 0.75}, "initial-state_part_in_r²SCAN_eV": -0.15, "final-state_part_in_r²SCAN_eV": 0.99}], "in_r²SCAN": {"bader_charge_without_and_with_the_hole_e": [-1.26, -0.8], "correction_for_the_hole's_images_already_included_eV": 2.6}}], "agreement_of_the_functionals": {"shifts_whose_sign_they_agree_on": 2, "shifts_whose_sign_they_disagree_on": 0, "other_shifts_within_0.1_eV_of_zero_in_one_or_more": 1, "their_mean_span": "0.10 eV, or 8% of the shifts' mean size"}, "clean_face's_top_atoms'_binding_energies_in_r²SCAN_eV": ["O bonded to 2 Ti, 0.0 Å deep: 535.33", "Ti bonded to 6 O, 1.1 Å deep: 463.20", "O bonded to 3 Ti, 1.1 Å deep: 536.12", "Ti bonded to 5 O, 1.4 Å deep: 463.79", "O bonded to 3 Ti, 2.6 Å deep: 535.43"], "structure": {"about": "In Å, with z along the outward normal. The atoms with lines are numbered, and the rest of the species and the slab's nearest atoms follow.", "cell_ang": [[10.972, 0.0, 0.0], [3.312, 10.46, 0.0], [0.0, 0.0, 22.0]], "atoms": ["S1 0.00 0.00 0.00", "Ti2 -0.02 0.28 -2.35", "O3 1.87 -2.29 -1.28", "H 0.69 1.11 0.30", "H 1.46 -1.71 -0.61", "O 0.47 2.15 -2.41", "O -0.51 -1.61 -2.47", "O -1.97 0.39 -2.50", "O 1.94 0.16 -2.53", "Ti 3.18 -1.41 -2.51", "Ti 0.61 -3.28 -2.49", "O -0.03 0.28 -4.55", "O 1.91 -2.37 -3.87", "O 4.26 -3.09 -2.43", "O 1.89 -4.82 -2.43", "O 4.26 -0.58 -1.34", "O -0.49 -4.07 -1.34", "Ti -2.41 -1.45 -2.78", "Ti 2.35 2.02 -2.78", "O -1.93 2.88 -1.32", "Ti -3.12 2.03 -2.39", "Ti -0.77 3.77 -2.39", "Ti 3.79 -4.94 -2.76"]}, "run_times": ["the ground state of a slab in VASP, in PBEsol and then r²SCAN, with its answer to a field (129 atoms): 1,076 s on 16 vCPUs (Intel Xeon).", "the ground state of a slab in VASP, in PBEsol and then r²SCAN and then HSE06 (129 atoms): 3,287 s on 16 vCPUs (Intel Xeon).", "a core hole of a slab in VASP, in PBEsol and then r²SCAN, 3 runs (129 atoms): 715 to 903 s each on 16 vCPUs (AMD EPYC, Intel Xeon).", "a core hole of a slab in VASP, in PBEsol and then r²SCAN and then HSE06, 3 runs (129 atoms): 2,043 to 2,314 s each on 16 vCPUs (AMD EPYC, Intel Xeon)."]}